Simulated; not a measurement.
{"formula": "C17H16O2", "space_group": "P2_1", "property": "band gap", "method": {"name": "HSE06, without phonons or spin–orbit coupling, but for the values that name the coupling", "program": "dft", "known_error": ""}, "notes": ["HSE06's band edges were sought on its k-mesh, at points where the ground state's bands lie at or near their edges, and where its own levels pointed to a narrower gap. So a place that symmetry doesn't fix is usually taken from those bands, and is only rough.", "Coordinates of k are in the reciprocal axes of the conventional cell."], "structure": {"cell": {"a": 6.077, "b": 6.6, "c": 15.428, "beta": 96.06}, "sites": [["C", "2a", -0.0171, -0.0165, 0.443], ["C", "2a", 0.0029, 0.069, 0.7533], ["C", "2a", 0.0104, 0.2408, 0.8185], ["C", "2a", 0.0474, 0.581, 0.6373], ["C", "2a", 0.0876, 0.5165, 0.9551], ["C", "2a", 0.1127, 0.0172, 0.0989], ["C", "2a", 0.1528, 0.8806, 0.1676], ["C", "2a", 0.1884, 0.4763, 0.504], ["C", "2a", 0.2104, 0.2422, 0.872], ["C", "2a", 0.2499, 0.6706, 0.6664], ["C", "2a", 0.2526, 0.3793, 0.9404], ["C", "2a", 0.2486, 0, 0.7561], ["C", "2a", 0.288, 0.7695, 0.7544], ["C", "2a", 0.3564, 0.0873, 0.8422], ["C", "2a", 0.3906, 0.5658, 0.532], ["C", "2a", 0.3572, 0.1109, 0.684], ["C", "2a", 0.4211, 0.661, 0.6127], ["H", "2a", 0.0585, 0.6211, 0.3126], ["H", "2a", 0.0852, 0.0866, 0.3209], ["H", "2a", 0.1154, 0.6251, 0.0078], ["H", "2a", 0.1642, 0.3994, 0.4417], ["H", "2a", 0.1394, 0.9104, 0.464], ["H", "2a", 0.1842, 0.6985, 0.7992], ["H", "2a", 0.2379, 0.1283, 0.0875], ["H", "2a", 0.243, 0.459, 0.1862], ["H", "2a", 0.3084, 0.8848, 0.2091], ["H", "2a", 0.2748, 0.0671, 0.6205], ["H", "2a", 0.3411, 0.275, 0.6898], ["H", "2a", 0.4097, 0.3788, 0.9809], ["H", "2a", 0.42, 0.2279, 0.3646], ["H", "2a", 0.4609, 0.746, 0.7802], ["H", "2a", 0.5247, 0.5614, 0.4911], ["H", "2a", 0.4676, 0.572, 0.3137], ["O", "2a", 0.1318, 0.4071, 0.2218], ["O", "2a", 0.4604, 0.5409, 0.1226]], "relaxed_in": "r²SCAN+rVV10", "starting_structure": "a measured one from the Crystallography Open Database"}, "values": {"band_gap_eV": 3.92, "gap_type": "direct", "valence_top_at": "near k = (0.4, 0, 0.17)", "conduction_bottom_at": "near k = (0.4, 0, 0.17)", "least_direct_gap_eV": 3.92, "band_gap_with_spin_orbit_eV": 3.92}, "ground_state": {"method": "r²SCAN+rVV10", "program": "dft", "energy_above_hull_meV_per_atom": 160, "band_gap_eV": 3.13, "magnetic_order": "none"}, "notes_on_the_results": {"notes": ["The valence bands are as high at the zone-boundary point k = (0.5, 0, −0.5), to within 0.01 eV.", "Spin–orbit coupling doesn't change the gap in r²SCAN on this structure, and so is taken not to change HSE06's."]}, "run_times": {"this_property": ["HSE06 single point with band energies (70 atoms, 12 k-points, bands at 7 k-points): 69 s on 16 vCPUs (Intel Xeon).", "r²SCAN single point, 2 runs (70 atoms): 17 s (18 k-points) and 37 s (60 k-points) on 16 vCPUs (Intel Xeon).", "r²SCAN single point with band energies, 3 runs (70 atoms, 18 k-points): from 17 s (bands at 10 k-points) to 41 s (bands at 33 k-points) on 16 vCPUs (Intel Xeon), summing to 92 s.", "r²SCAN+SOC single point with band energies (70 atoms, 18 k-points, with a search for the band edges over many further k-points): 3.6 min on 16 vCPUs (Intel Xeon).", "Together these used 1.9 vCPU-hours.", "Of these, the runs added for a study of the band edges with spin–orbit coupling (methods run: r²SCAN, r²SCAN+SOC) used 96 vCPU-minutes.", "A calculation may also rest on runs that weren't added for it."]}}